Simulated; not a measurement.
{"property": "adsorption energy beyond DFT", "adsorbate": "SiMe3(OMe)", "adsorbate_name": "methoxytrimethylsilane", "adsorbate_formula": "C4H12OSi", "surface": "Ru(0001), with a full layer of H in fcc hollows", "series": ["Adsorption of trimethylsilyl compounds, Me3SiX, on Ru(0001), with a full layer of H in fcc hollows, changing the group X", "Adsorption of SiMe3(OMe) on Ru(0001), changing how the surface is ended"], "definition": "The energy of the slab with one adsorbate, less those of the relaxed clean slab and the free adsorbate, so that a negative one means binding. It has no zero-point, thermal or spin–orbit term.", "slab": "The slab was cut from the bulk crystal, with 4 atomic layers. The lowest 2 are held at the bulk's places. Its cell has 64 Ru and 16 H, and one adsorbate on one side, which is 0.99 per nm².", "structures": "A value beyond DFT is from single points on r²SCAN+rVV10's lattice and structures, and not at its own minimum. The structure with the adsorbate is the lowest found in which it stays whole, from poses that learned potentials proposed. No atom of it is within bonding distance of the surface, and it has no ordinary hydrogen bond.", "methods": {"RPA": "Exact exchange and the RPA's correlation on PBEsol's orbitals, with PAW, cutoffs of 570 eV for the orbitals and 200 eV for the response, and the DFT code's own corrections for that cutoff and for the mesh. It takes the whole slab, without spin, in a cell 26 Å high, with a shifted 2×2 mesh, and the free adsorbate in a box. The slab has Fermi–Dirac smearing of 0.1 eV.", "the functionals": "Plane-wave PAW DFT, with a dipole correction and Gaussian smearing of 0.2 eV, extrapolated to none. r²SCAN+rVV10 relaxed the slabs at a cutoff of 570 eV with a shifted 2×2 mesh, and their energies are single points with a shifted 3×3 mesh. rev-vdW-DF2 and vdW-DF2 each relaxed the lowest structure and its references again, with no search of its own (so a looser form may be lower in it) and with the slab scaled to its own lattice, at 510 eV (570 for vdW-DF2). The free adsorbate is in a box, at Γ with 0.01 eV of smearing, relaxed from a conformer that the learned potential OrbMol chose. The DFT code's cutoffs are the middle of a smooth edge, and its single points have its search for lower electronic states. The slab's runs have no spin."}, "known_errors": {"beyond DFT": "This sort of face and adsorbate is unchecked against measurements. Against 16 measured energies of NH₃ and small organic molecules on Cu, Ag, Au and Pt, RPA erred by 0.12 eV (18%) on average, and missed our marks for changes between like cases; r²SCAN+rVV10 erred by 0.22 eV (31%) in the same cases. In tests of convergence alone, a finer mesh or a higher response cutoff moved the RPA by 0.01 eV (1%) on average.", "the functionals": "This sort of face wasn't checked against measurements. On others r²SCAN+rVV10 mostly bound small adsorbates too strongly, with mean errors of 23% for atoms, radicals and CO on bare metals, 31% for other molecules there and 41% on bare conducting compounds. Against the RPA on its own structures, on Cu, Ru, Mo and TiN, r²SCAN+rVV10 bound molecules more strongly by 0.42 eV on average (44%, in 38 cases), and atoms and radicals by 0.45 eV (12%, in 17). rev-vdW-DF2 did so by 21% and 13%. In 70 random cases, two searches that were at least as thorough as this one differed by over 0.05 eV in five (by up to 1.2 eV, or about 50%), and in a sixth only one of them found a minimum with the molecule whole. So a lower structure is missed in a few per cent or more. In 25 cases, 1.3 to 2 times the area moved the energy by 0.02 eV on average (1%), and 0.19 at most. On ten metallic faces two more held layers moved CO's and O's energies by 0.06 eV on average (2%), and by 0.13 at most."}, "adsorption_energy_eV": {"RPA": -0.35, "r²SCAN+rVV10": -0.53, "rev-vdW-DF2": -0.44, "vdW-DF2": -0.44}, "agreement": "All the methods agree on the sign.", "structure": {"about": "In Å, from the slab's nearest atom, with z along the outward normal.", "cell_ang": [[10.788, 0.0, 0.0], [-5.394, 9.343, 0.0], [0.0, 0.0, 28.0]], "adsorbate": ["Si 3.06 1.38 3.44", "C 1.62 0.30 2.96", "H 0.79 0.43 3.66", "H 1.91 -0.75 2.95", "H 1.26 0.56 1.96", "C 3.50 1.12 5.24", "H 4.30 1.78 5.57", "H 2.63 1.34 5.88", "H 3.80 0.09 5.43", "C 2.68 3.18 3.15", "H 1.87 3.53 3.80", "H 2.37 3.36 2.11", "H 3.54 3.82 3.34", "C 5.62 1.43 2.68", "O 4.33 0.90 2.49", "H 5.68 2.48 2.35", "H 6.33 0.85 2.08", "H 5.94 1.37 3.73"], "nearest_atoms_of_the_slab": ["H 0.00 0.00 0.00", "H 5.41 -0.01 0.00", "H 2.70 -0.01 0.00", "H 2.71 4.68 0.00", "H 1.36 2.34 0.01", "H 6.75 2.35 0.00", "H 4.06 2.36 0.01", "H 8.11 0.00 0.01", "Ru 1.36 0.78 -1.03", "Ru 6.75 0.78 -1.03", "Ru 2.71 3.12 -1.03", "H 5.40 4.67 0.01", "H 1.36 -2.33 0.01", "H 0.01 4.67 0.01", "Ru 5.40 3.12 -1.03", "Ru 4.05 0.79 -1.02", "H -1.34 2.34 0.01", "H 6.75 -2.33 0.01", "Ru 0.01 -1.55 -1.03"]}, "run_times": ["the RPA on PBEsol's orbitals, in the DFT code (98 atoms): 275 s on one H100.", "the RPA on PBEsol's orbitals, in the DFT code (80 atoms): 214 s on one H200.", "the RPA on PBEsol's orbitals, for the free adsorbate, in the DFT code (18 atoms): 50 s on one H100."]}